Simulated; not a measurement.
{"formula": "LiAc2PuS5", "space_group": "Cmc2_1", "property": "orbital make-up of the electronic states", "method": {"name": "r²SCAN, with Löwdin's projections of the states", "program": "our DFT code", "known_error": "In our tests on 61 crystals, our DFT code and VASP agreed within 0.05 eV on a centre and 1 point on a share nine times in ten, but another choice of orbitals often changes a share by 10 to 60% of itself, and typically moves a centre by 0.1 eV, or by 0.3 for an early metal's d and 0.7 for a metal's p."}, "notes": ["Our DFT code projects the states on free atoms' orbitals, made orthogonal by Löwdin's method, and our own script averages over energy, so counts and shares are approximate.", "A shell's centre is the mean energy of the middle 80% of its filled states, over all its element's atoms, and its marks are the means around their 10% and 90% points. Its count includes its share of the bonds, so a formally empty shell has one too.", "In reality the 5f states of Pu are much changed by spin–orbit coupling and by correlation, which are left out, so their figures are only a rough guide.", "The shares of the highest filled and the lowest empty state are means over any states that are degenerate with them. Those within 0.3 eV can differ, since a flatter band nearby can outweigh that state.", "The rest of the states lies in shells that aren't named, such as most elements' outer s, or in no orbital, as between the atoms. Most metals' empty p shells aren't projected on, so their neighbours' counts and shares take in part of that weight.", "The d shells of Ac and Pu are wide enough to take in part of the neighbours' states, so their weight in the filled states can be too high.", "The f shell of Ac is empty in the free atom, so its count is mixed in from other states, and its weight in the filled states depends much on the projection.", "r²SCAN puts the empty f levels of Ac too low, so their share of the lowest empty states can be too high.", "The remaining notes are on the crystal's structure and ground state.", "A partly filled 5f shell has several states in r²SCAN, and a calculation can end in one that is up to 0.1 eV per atom above the lowest, with another gap and another ranking of the magnetic orders.", "r²SCAN puts the filled 5f levels of plutonium too high and the empty ones too low, so the real gap may be much wider than r²SCAN's.", "The ground state's band edges weren't searched for again with spin–orbit coupling, so its gap with that may be too wide. The ground state's two gaps alone don't show whether spin–orbit coupling has inverted the bands.", "With spin–orbit coupling a gap in r²SCAN is usually too narrow, unless the bands are inverted, so it needn't be nearer the real one than the gap without.", "r²SCAN can choose the wrong magnetic order, or give one to a crystal that really has none."], "caution": "The crystal's structure or ground state is in some doubt; see the notes after the results.", "values": {"filled_shells": {"Ac 6d": {"electrons_per_atom": 1.7, "centre_eV": null, "lower_mark_eV": null, "upper_mark_eV": -1.9}, "Ac 5f": {"electrons_per_atom": 0.4, "centre_eV": -2.78, "lower_mark_eV": -7.6, "upper_mark_eV": -1.5}, "Pu 6d": {"electrons_per_atom": 2.0, "centre_eV": null, "lower_mark_eV": null, "upper_mark_eV": -2.0}, "Pu 5f": {"electrons_per_atom": 5.3, "centre_eV": -0.62, "lower_mark_eV": -2.2, "upper_mark_eV": 0.0}, "S 3p": {"electrons_per_atom": 4.7, "centre_eV": -2.72, "lower_mark_eV": -4.0, "upper_mark_eV": -1.5}}, "shares_within_0.3_eV_of_the_valence_band_top_percent": {"Pu 5f": 94, "S 3p": 4, "Ac 6d": 1, "the rest": 1}, "shares_within_0.3_eV_of_the_conduction_band_bottom_percent": {"Pu 5f": 31, "Ac 6d": 31, "Pu 6d": 21, "S 3p": 7, "Ac 5f": 5, "the rest": 4}, "shares_of_the_highest_filled_state_percent": {"Pu 5f": 92, "S 3p": 6, "Ac 6d": 1, "Ac 5f": 1, "the rest": 1}, "shares_of_the_lowest_empty_state_percent": {"Ac 6d": 48, "Pu 6d": 29, "S 3p": 10, "Ac 5f": 6, "Pu 5f": 2, "the rest": 6}}, "structure": {"cell": {"a": 4.18, "b": 17.132, "c": 12.278}, "sites": [["Li", "4a", 0, 0.0138, 0], ["Ac", "4a", 0, 0.3773, 0.1805], ["Ac", "4a", 0, 0.3887, 0.7952], ["Pu", "4a", 0, 0.3039, 0.4792], ["S", "4a", 0, 0.0022, 0.1963], ["S", "4a", 0, 0.1382, 0.4808], ["S", "4a", 0, 0.1961, 0.1325], ["S", "4a", 0, 0.2088, 0.8254], ["S", "4a", 0, 0.4553, 0.4195]], "relaxed_in": "r²SCAN", "starting_structure": "a calculated one from the Alexandria database"}, "ground_state": {"method": "r²SCAN", "program": "our DFT code", "energy_above_hull_meV_per_atom": 15, "magnetic_order": "antiferromagnetic"}, "notes_on_the_results": {"notes": ["Part of Ac 6d lies far down, among the s bands, which pull its lower mark down to −12.5 eV, and can pull its centre too, which comes out at −4.51 eV, so neither is given as a value.", "Part of Pu 6d lies far down, among the s bands, which pull its lower mark down to −12.9 eV, and can pull its centre too, which comes out at −5.03 eV, so neither is given as a value.", "Energies are from the valence-band top, and states are counted down to −12 eV, or −17 for Ac 6d, Pu 6d and S 3p. A shell may have gaps between its marks, so its centre is a mean and needn't be a level. Weight in a distant band can pull a mark far out, and the centre too.", "The remaining notes are on the crystal's structure and ground state.", "The ground state's moments on plutonium are the spins alone, without the orbital moments that spin–orbit coupling brings. The real moments on plutonium, and their order, may be quite different, or they may vanish."]}, "run_times": {"this_property": ["Our DFT code, r²SCAN single point with density of states, with its SCF unconverged (36 atoms, 48 k-points, 245-point k-mesh for the density of states, spin-polarised): 12 min on 16 vCPUs (Intel Xeon).", "Our DFT code, r²SCAN single point with density of states (36 atoms, 48 k-points, 245-point k-mesh for the density of states, spin-polarised): 20 min on 32 vCPUs (Intel Xeon).", "Together these used 14 vCPU-hours."]}}